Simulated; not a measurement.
{"formula": "BaV13O18", "space_group": "P1", "property": "a calculation that gave no result", "of": {"calculation": "magnetocrystalline anisotropy", "settings": {"functional": "r2SCAN", "self-consistent": false}}, "method": {"name": "magnetocrystalline anisotropy, for the crystal as relaxed in r²SCAN+U (U = 1 eV on V)", "program": "dft"}, "notes": ["The remaining notes are on the crystal's structure and ground state.", "In our tests on oxides, the gap in r²SCAN with a U missed measured ones by 0.5 eV on average, and was about as often too wide as too narrow.", "r²SCAN+U can choose the wrong magnetic order, or give one to a crystal that really has none.", "With a U, an order of the d orbitals can distort a crystal far more than it really does."], "caution": "The crystal's structure or ground state is in some doubt; see the notes after the results.", "structure": {"cell": {"a": 7.205, "b": 7.786, "c": 7.819, "alpha": 110.62, "beta": 107.99, "gamma": 107.72}, "sites": [["Ba", "1a", 0, 0, 0], ["V", "1a", 0.0744, 0.5134, 0.1891], ["V", "1a", 0.1263, 0.19, 0.6779], ["V", "1a", 0.2405, 0.5766, 0.6335], ["V", "1a", 0.3342, 0.9506, 0.573], ["V", "1a", 0.4002, 0.6309, 0.0528], ["V", "1a", 0.4379, 0.3215, 0.5112], ["V", "1a", 0.4988, 0.0067, 0.9941], ["V", "1a", 0.5608, 0.6785, 0.4842], ["V", "1a", 0.6001, 0.3535, 0.9405], ["V", "1a", 0.6676, 0.0575, 0.4292], ["V", "1a", 0.7667, 0.4245, 0.3627], ["V", "1a", 0.8732, 0.802, 0.3085], ["V", "1a", 0.9227, 0.4863, 0.8046], ["O", "1a", 0.0508, 0.669, 0.4512], ["O", "1a", 0.114, 0.3774, 0.9379], ["O", "1a", 0.1626, 0.0625, 0.4214], ["O", "1a", 0.2259, 0.7314, 0.8948], ["O", "1a", 0.2605, 0.4352, 0.3748], ["O", "1a", 0.3096, 0.0967, 0.835], ["O", "1a", 0.3832, 0.7844, 0.3257], ["O", "1a", 0.4084, 0.4561, 0.7835], ["O", "1a", 0.499, 0.8293, 0.7221], ["O", "1a", 0.5027, 0.1727, 0.2737], ["O", "1a", 0.5881, 0.5374, 0.2092], ["O", "1a", 0.6195, 0.2157, 0.667], ["O", "1a", 0.665, 0.8994, 0.1631], ["O", "1a", 0.742, 0.5654, 0.6185], ["O", "1a", 0.7855, 0.2624, 0.1064], ["O", "1a", 0.8269, 0.9375, 0.566], ["O", "1a", 0.8819, 0.6208, 0.0478], ["O", "1a", 0.9561, 0.3322, 0.5469]], "relaxed_in": "r²SCAN+U (U = 1 eV on V)", "starting_structure": "a measured one from the Crystallography Open Database"}, "ground_state": {"method": "r²SCAN+U", "program": "dft", "energy_above_hull_meV_per_atom": 2, "magnetic_order": "ferrimagnetic", "kind_of_order_is_decided_in_this_method": false}, "notes_on_the_results": {"notes": ["The anisotropy is not settled, since the spins' response to spin–orbit coupling comes out unstable. An unstable response may be the method's fault, or the calculated collinear order may be no minimum.", "The remaining notes are on the crystal's structure and ground state.", "Its volume ends 7% larger than in the measured structure from which it began, which is beyond the usual error.", "The crystal's relaxation began in space group R-3 with 32 atoms in the primitive cell, and didn't keep that symmetry.", "The magnetic order is undecided, since the runs disagree on how the lowest states rank."]}, "run_times": {"this_calculation": ["r²SCAN single point with force-theorem magnetic anisotropy, stopped by an error, 3 runs (32 atoms, 48 k-points, spin-polarised): 2.4 to 6.8 min each on 16 vCPUs (AMD EPYC), summing to 13 min."]}}